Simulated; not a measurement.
{"formula": "Ba3SrIrO6", "space_group": "R-3c", "property": "band gap and magnetic moments under pressure", "method": {"name": "r²SCAN, from cells of slightly less and more volume with the shape and atoms relaxed, at 0 K", "program": "The DFT code (and the DFT code for the ground state's spin–orbit coupling)", "known_error": "In our tests of r²SCAN on nine mostly stiff crystals without moments, the gap's dE/d ln V was on average 1.0 eV from the measured one and its dE/dP 7 meV per GPa, though a soft crystal's error per GPa can be many times that, and those tests say nothing of a magnet's slopes."}, "notes": ["The remaining notes are on the crystal's structure and ground state.", "The ground state's two gaps alone don't show whether spin–orbit coupling has inverted the bands.", "The magnetic orders were compared without spin–orbit coupling, which is strong on Ir, and can change which is lowest.", "r²SCAN can choose the wrong magnetic order, or give one to a crystal that really has none."], "caution": "Some of these results are doubtful; see the notes after them.", "structure": {"cell": {"a": 10.271, "c": 12.127}, "sites": [["Ba", "18e", 0.3638, 0, 0.25], ["Sr", "6a", 0, 0, 0.25], ["Ir", "6b", 0, 0, 0], ["O", "36f", 0.0198, 0.1721, 0.4]], "relaxed_in": "r²SCAN", "starting_structure": "a guess, made by putting other elements into another crystal's structure, and relaxing or resizing it with learned potentials"}, "values": {"gap_slope_with_pressure_meV_per_GPa": -9.1, "gap_slope_with_log_volume_eV": 0.89, "least_direct_gap_slope_with_log_volume_eV": 0.89, "log_moment_slope_with_log_volume": 0.08, "hydrostatic_bulk_modulus_GPa": 97.6}, "ground_state": {"method": "r²SCAN", "program": "The DFT code, and the DFT code for spin–orbit coupling, in r²SCAN's locally collinear form", "energy_above_hull_meV_per_atom": 0, "band_gap_eV": 0.17, "band_gap_with_spin_orbit_eV": 0.33, "magnetic_order": "ferromagnetic", "kind_of_order_is_decided_in_this_method": false}, "notes_on_the_results": {"notes": ["With 1% less and more volume (steps of 0.01 in ln V), and the shape and atoms relaxed, in the same magnetic order, the pressure changes by +1.00 and −0.95 GPa, which is a bulk modulus of 97.6 GPa. Each 1% of volume changes a by 0.36% and c by 0.27%.", "The r²SCAN gap changes by −9 meV when squeezed and by +9 meV when stretched, so dE/d ln V is 0.89 eV and dE/dP is −9.1 meV per GPa.", "The gap stays direct, so the least direct gap has nearly the same slope.", "The integral of the spin density's size, which is 0.10 μB per atom, changes by −0.08% when squeezed and by +0.09% when stretched, so d ln m/d ln V is 0.08. The net moment doesn't change.", "A slope of under 1 eV in the volume is within the method's error, so even its sign is unsure.", "Spin–orbit coupling may invert the bands, and these values, which leave it out, could then be far off.", "The remaining notes are on the crystal's structure and ground state.", "The magnetic order is undecided, since the lowest states are too close to rank with confidence.", "A distortion to a lower symmetry strains the crystal by up to 0.7% and shifts atoms by up to 0.04 Å, which is averaged out in the structure that is given.", "Without a U, the gap in r²SCAN of a compound with moments on an open d shell can be several times too narrow.", "Spin–orbit coupling takes the ground state's largest spin moment from 0.48 to 0.12 μB.", "The two runs' gaps are 0.33 eV with the coupling and 0.19 eV without it. The gap with the coupling is given as it stands, so its difference from the ground state's own gap includes the change of PAW data. With the coupling, single spins ended up to 70° from their starting order and axis, so its changes include that.", "With spin–orbit coupling, Ir's spin density can point many ways within each atom, and r²SCAN has no unique form for that. The run with it takes the locally collinear form, which follows the spin's direction at each point. The gap and Ir's spin can depend strongly on that choice, and on the code. The projected form, which is the DFT code's default and takes only the spin along one axis, tends to give narrower gaps, and the multicollinear form wider ones. None is known to be the most accurate."]}, "run_times": {"this_property": ["r²SCAN relaxation in a fixed cell, 7 runs (22 atoms, 108 k-points, spin-polarised): from 23 s (1 step) to 71 s (5 steps) on 16 vCPUs (AMD EPYC), summing to 5.6 min.", "r²SCAN single point with band energies, 2 runs (22 atoms, 108 k-points, bands at 114 k-points, spin-polarised): 36 to 40 s each on 16 vCPUs (AMD EPYC).", "Together these used 1.8 vCPU-hours."]}}